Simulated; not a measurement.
{"formula": "LaScZn2", "space_group": "P4/mmm", "property": "magnetic ordering temperature, exchange couplings and magnons", "method": {"name": "r²SCAN linear response, with a classical Monte Carlo", "program": "The DFT code and UppASD 6.0.2"}, "notes": ["The spins are turned slightly, with all the electrons free to relax, and the energy is mapped on E = −Σ J e·e over pairs of unit vectors, so a positive J favours parallel spins.", "The model leaves out anisotropy, which can hold a collinear order against a small gain.", "The Curie–Weiss temperature is much rougher than an ordering temperature, and can have the wrong sign where couplings compete.", "A coupling's neighbours are the number of such pairs that an atom of its first site has, on average."], "caution": "Some of these results are doubtful; see the notes after them.", "structure": {"cell": {"a": 3.493, "c": 7.264}, "sites": [["La", "1a", 0, 0, 0], ["Sc", "1b", 0, 0, 0.5], ["Zn", "2h", 0.5, 0.5, 0.3003]], "relaxed_in": "r²SCAN", "starting_structure": "a calculated one from the Alexandria database"}, "values": {"curie_temperature_K": null, "mean_field_temperature_K": null, "curie_weiss_temperature_K": 142, "model_keeps_the_order": false, "magnon_bandwidth_meV": null, "mean_spins_with_what_they_induce_μB": {"La": 0.5}, "chief_couplings": [{"pair": "La–La", "distance_Å": 3.49, "neighbours": 4, "J_meV": 12.5}, {"pair": "La–La", "distance_Å": 4.94, "neighbours": 4, "J_meV": -5.4}, {"pair": "La–La", "distance_Å": 6.99, "neighbours": 4, "J_meV": 3.3}, {"pair": "La–La", "distance_Å": 7.26, "neighbours": 2, "J_meV": 0.8}, {"pair": "La–La", "distance_Å": 7.81, "neighbours": 8, "J_meV": -1.0}, {"pair": "La–La", "distance_Å": 10.67, "neighbours": 16, "J_meV": -0.17}]}, "ground_state": {"method": "r²SCAN", "program": "dft", "energy_above_hull_meV_per_atom": 26, "magnetic_order": "ferromagnetic", "kind_of_order_is_decided_in_this_method": false}, "notes_on_the_results": {"notes": ["No d or f shell in it has a moment of over 0.25 μB, so the model takes the atoms with the largest moments for its spins. Such moments needn't act as rigid spins, so its temperatures may be far off.", "In this calculation it is a metal.", "All of one atom's couplings add up to: La +36.7 meV. The model fades them out between 12 and 24 Å, and each sum is of the faded ones, though the chief couplings are given whole.", "Cooled in UppASD, the model ends in a spiral with a period of about 7.5 Å, 2.0 meV per spin below this order. That gain is 10.0% of the cooled state's energy. In that state the La–La pairs at 3.49 Å that are parallel in this order have a mean cosine of +0.01, and the La–La pairs at 4.94 Å that are parallel in this order have a mean cosine of −0.98.", "In a classical Monte Carlo (UppASD) the cooled state orders at 78 K, against 158 K in mean field. Since that state isn't the collinear order that was calculated, neither of its temperatures is given as a value. Couplings from small turns may not hold so far from the calculated order, so they suggest only that turning some spins would lower it. Moments this small change their size as they turn, which the model leaves out, so the temperatures may be wrong by a factor of two or more.", "The response is on a k-mesh of 1,000 points, with a smearing of 0.1 eV.", "A metal's distant couplings converge slowly. In our test on 142 metals of up to 16 atoms, by the force theorem, a k-mesh 1.5 times as fine, with the couplings faded out by 36 Å, changed the mean-field temperature by a median 1%. It changed those stiffnesses and magnon speeds that we would give as values by a median 3%, and one in ten by over 14%, and it reversed the order's stability against small turns in 9 of the metals.", "The remaining notes are on the crystal's structure and ground state.", "The magnetic order is undecided, since the lowest states are too close to rank with confidence. DFT often gives a metal weak moments that the real one lacks, so this one's may not be real."]}, "run_times": {"this_property": ["r²SCAN single point (4 atoms, 192 k-points, spin-polarised, light settings): 7 s on 4 vCPUs (AMD EPYC).", "r²SCAN single point with exchange couplings (4 atoms, 1,000 k-points, spin-polarised): 5.7 min on 4 vCPUs (Intel Xeon).", "UppASD, classical Heisenberg Monte Carlo temperature scan with the model's ground state (1 spin and 331 couplings per cell, supercells of some thousands of spins): 11 min on 2 vCPUs (Intel Xeon).", "Together these used 46 vCPU-minutes."]}}